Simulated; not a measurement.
{"formula": "CuSe2O5", "space_group": "C2/c", "property": "refractive index and optical absorption", "method": {"name": "r²SCAN+rVV10 by independent particles, moved to HSE06's gap, without excitons, local fields, phonons or spin–orbit coupling", "program": "dft", "known_error": "We have no test on magnets, and in our tests on 54 other crystals with direct gaps over 1.2 eV, it missed the refractive index measured below the gap by 3% on average."}, "notes": ["The onsets share the error of HSE06's gap. In our tests on nine magnetic oxides of copper, HSE06's gap was always wider than the measured one, by 1.4 eV on average.", "The remaining notes are on the crystal's structure and ground state.", "Without a U, the gap in r²SCAN+rVV10 of a compound with moments on an open d shell can be several times too narrow.", "r²SCAN+rVV10 can choose the wrong magnetic order, or give one to a crystal that really has none."], "caution": "Some of these results are doubtful; see the notes after them.", "values": {"refractive_index_at_long_wavelengths": 1.96, "electronic_permittivity": 3.86, "refractive_index_at_589_nm": 2.02, "refractive_index_at_589_nm_by_polarisation": {"along b": 1.98, "perpendicular to the bc plane": 1.99, "along c": 2.08}, "birefringence_at_long_wavelengths": 0.085, "birefringence_at_589_nm": 0.103, "abbe_number": 23, "onset_of_direct_absorption_at_1_per_μm_eV": 3.73, "onset_above_band_gap_eV": 0.05, "onset_of_direct_absorption_at_10_per_μm_eV": 3.82, "direct_absorption_at_589_nm_per_μm": 0, "efficiency_of_an_ideal_solar_cell_0.5_μm_thick_by_direct_absorption_percent": 0.5}, "structure": {"cell": {"a": 12.25, "b": 4.916, "c": 7.764, "beta": 112.13}, "sites": [["Cu", "4a", 0, 0, 0], ["Se", "8f", 0.1417, 0.4394, 0.3323], ["O", "4e", 0, 0.6198, 0.25], ["O", "8f", 0.1261, 0.2307, 0.1549], ["O", "8f", 0.1268, 0.2298, 0.4937]], "relaxed_in": "r²SCAN+rVV10", "starting_structure": "a measured one from the Crystallography Open Database"}, "ground_state": {"method": "r²SCAN+rVV10", "program": "dft", "energy_above_hull_meV_per_atom": 0, "magnetic_order": "antiferromagnetic"}, "notes_on_the_results": {"notes": ["Every transition is moved up by 2.15 eV, which makes the least direct gap 3.71 eV, as in HSE06. The band gap in HSE06 is 3.68 eV, and without phonons nothing is absorbed between the two.", "The transition across r²SCAN+rVV10's least direct gap is weak: its Kane energy 2|p|²/m is 0.07 eV, as a mean over polarisations. The first transition at that point whose mean Kane energy is 1 eV or more lies 3.03 eV higher.", "Some polarisation reaches 1 per μm at 3.71 eV, and at 3.81 eV all of them do, a spread of 0.10 eV.", "Up to 11 eV, the mean ε₂, smoothed, has peaks of 3.1 at 3.9 eV, 2.0 at 5.2 eV, 3.5 at 6.8 eV and 5.0 at 10.0 eV.", "The shift exceeds the gap that it corrects, so the strength of the absorption near the edge is uncertain. Where that absorption is strong, the index is uncertain too, even at long wavelengths. In a magnet one shift for all transitions is crude, and those within an ion's own shell, which colour many such crystals, are missing. Local fields would lower the index and the absorption most for light polarised perpendicular to its chains."]}, "run_times": {"this_property": ["HSE06 single point with band energies (32 atoms, 18 k-points, bands at 4 k-points, spin-polarised): 5.6 min on 16 vCPUs (AMD EPYC).", "r²SCAN+rVV10 single point with independent-particle optics, 2 runs (32 atoms, 96 k-points, spin-polarised): 63 s (1 k-point for the optics, 45 empty bands) and 40 min (94 empty bands) on 16 vCPUs.", "Together these used 12 vCPU-hours."]}}